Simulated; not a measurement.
{"formula": "Fe6RhIr3", "space_group": "P2_1/m", "property": "relaxed structure and formation energy", "method": {"name": "r²SCAN", "program": "dft", "known_error": "On magnetic metals in our tests, it missed measured formation enthalpies by 0.08 eV per atom and volumes by 2% on average. Its competing phases and elements may have used any of our builds. Put on one zero, their energies agreed within 0.13 meV per atom in nine of ten, but about one magnetic run in fifty ended in another state."}, "notes": ["A learned potential took the relaxation's first steps, and DFT finished it. No distortion of lower symmetry was looked for, except any that an order of spins or orbitals brings, so the crystal may be unstable against one.", "The values with spin–orbit coupling rest on a further run, with no atom moved and the spins started along c. All the others leave it out.", "The hull is built from a list of measured and predicted phases of these elements, in the same method. Most of those were relaxed by a learned potential and then loosely by DFT, which in a few left the potential's cell as it was.", "In our tests the cohesive energies of 22 transition metals missed by 0.4 eV per atom on average, and a compound carries its elements' errors in proportion.", "The states at the Fermi level are averaged over about 0.1 eV.", "A label such as Fe1 counts that element's sites, in the structure's order.", "The formation energy is relative to ferromagnetic bcc Fe, fcc Rh and fcc Ir.", "Our list of phases has no other structure of this formula, so none was compared.", "r²SCAN puts the magnetic metals Cr, Fe and Co too low in energy beside many of their compounds, so one that has been made can seem unstable, most of all where that element is among its competing phases. In our tests, the formation energies of CoSb, Co₂P, Zr₂Co, HfCo₂, FeGe, FeSi and Cr₃Si lay about 0.1 to 0.2 eV per atom above measured ones, but those of Pt's alloys with Cr or Fe (CrPt₃, FePt, FePt₃ and Fe₃Pt) lay about as far below.", "The magnetic orders were compared without spin–orbit coupling, which is strong on Rh and Ir, and can change which is lowest.", "r²SCAN can give a metal moments that are too large, or that the real one lacks, and can choose the wrong order."], "values": {"formation_energy_eV_per_atom": -0.177, "energy_above_hull_meV_per_atom": 17, "cohesive_energy_eV_per_atom": 5.66, "band_gap_eV": 0.0, "states_at_fermi_level_per_eV_per_atom": 0.44, "unenhanced_sommerfeld_coefficient_mJ_per_K2_per_mol_of_atoms": 1.03, "density_g_per_cm3": 12.74, "volume_Å3_per_atom": 13.23, "magnetic_order": "ferromagnetic", "kind_of_order_is_decided_in_this_method": true, "net_moment_μB_per_formula_unit": 22.93, "formation_energy_with_spin_orbit_eV_per_atom": -0.173, "band_gap_with_spin_orbit_eV": 0.0, "states_at_fermi_level_with_spin_orbit_per_eV_per_atom": 0.41, "dimensions_of_bonding": 3, "is_polar": false, "nearest_neighbours_Å": {"Fe–Fe": 2.53, "Fe–Ir": 2.54, "Fe–Rh": 2.56}, "neighbours": {"Fe1": "8 Fe (2 at 2.56 and 6 at 2.91 to 3.05 Å), 1 Rh at 2.56 Å and 5 Ir (1 at 2.56, 1 at 2.60 and 3 at 2.61 Å)", "Fe2": "8 Fe (1 at 2.53, 2 at 2.54 and 5 at 2.56 Å), 4 Ir (1 at 2.96, 2 at 2.97 and 1 at 2.99 Å) and 2 Rh at 2.99 Å", "Fe3 and Fe4": "7 Fe (1 at 2.54 and 6 at 2.92 to 3.05 Å), 4 Ir at 2.56 to 2.62 Å and 3 Rh at 2.56 to 2.60 Å", "Fe5": "7 Fe (1 at 2.53 and 6 at 2.95 to 3.04 Å) and 7 Ir at 2.57 to 2.63 Å", "Fe6": "4 Ir (1 at 2.54, 2 at 2.59 and 1 at 2.62 Å), 9 Fe (3 at 2.56 and 6 at 2.91 to 2.97 Å) and 1 Rh at 2.58 Å", "Rh": "10 Fe (8 at 2.56 to 2.60 and 2 at 2.99 Å), 2 Ir at 2.96 and 2.98 Å and 2 Rh at 2.98 Å", "Ir1": "11 Fe (8 at 2.54 to 2.63 and 3 at 2.96 to 2.97 Å) and 3 Ir (2 at 2.98 and 1 at 3.00 Å)", "Ir2": "8 Fe at 2.59 to 2.62 Å, 1 Rh at 2.96 Å and 5 Ir (2 at 2.97, 2 at 2.98 and 1 at 3.00 Å)", "Ir3": "9 Fe (8 at 2.56 to 2.62 and 1 at 2.99 Å), 4 Ir (2 at 2.97 and 2 at 2.98 Å) and 1 Rh at 2.98 Å"}, "lowest_mixture_of_other_formulas": [{"formula": "FeIr", "space_group": "Pm-3m", "share_of_atoms": 0.467, "formation_energy_eV_per_atom": -0.2, "structure_is_by_analogy": true}, {"formula": "Fe3Ir", "space_group": "P4/mmm", "share_of_atoms": 0.267, "formation_energy_eV_per_atom": -0.164, "structure_is_by_analogy": true}, {"formula": "Fe5Rh3", "space_group": "Cmmm", "share_of_atoms": 0.267, "formation_energy_eV_per_atom": -0.212, "structure_is_from": "Alexandria"}], "energy_above_that_mixture_meV_per_atom": 17}, "structure": {"cell": {"a": 7.295, "b": 4.214, "c": 9.887, "beta": 119.49}, "sites": [["Fe", "2e", 0.0473, 0.25, 0.2035], ["Fe", "2e", 0.0486, 0.25, 0.6985], ["Fe", "2e", 0.2454, 0.25, 0.994], ["Fe", "2e", 0.4431, 0.25, 0.799], ["Fe", "2e", 0.6571, 0.25, 0.6013], ["Fe", "2e", 0.8552, 0.25, 0.4008], ["Rh", "2e", 0.6498, 0.25, 0.1006], ["Ir", "2e", 0.2496, 0.25, 0.5013], ["Ir", "2e", 0.4493, 0.25, 0.2983], ["Ir", "2e", 0.8499, 0.25, 0.9008]], "relaxed_in": "r²SCAN", "before_relaxation": {"source": "a calculated one from the Alexandria database", "space_group": "P2_1/m", "cell": {"a": 6.959, "b": 4.215, "c": 9.184, "beta": 110.18}, "sites": [["Fe", "2e", 0.0016, 0.25, 0.1683], ["Fe", "2e", 0.0064, 0.25, 0.6704], ["Fe", "2e", 0.1978, 0.25, 0.9666], ["Fe", "2e", 0.3964, 0.25, 0.7642], ["Fe", "2e", 0.6009, 0.25, 0.5649], ["Fe", "2e", 0.8026, 0.25, 0.3711], ["Rh", "2e", 0.6097, 0.25, 0.0735], ["Ir", "2e", 0.193, 0.25, 0.4688], ["Ir", "2e", 0.4078, 0.25, 0.2725], ["Ir", "2e", 0.8097, 0.25, 0.8699]]}}, "run_times": {"relaxation_and_ground_state": ["The learned potential PET-OMat, first guess at the structure, which DFT may not use (20 atoms): 12 s on 4 vCPUs (AMD EPYC).", "r²SCAN single point (20 atoms, 36 k-points, spin-polarised): 50 s on 4 vCPUs (Intel Xeon).", "r²SCAN single point, 60 runs: from 14 s (20 atoms, 168 k-points, spin-polarised, light settings) to 3.0 min (40 atoms, 84 k-points, spin-polarised, light settings) on 16 vCPUs, summing to 49 min.", "r²SCAN relaxation, 5 runs (20 atoms, spin-polarised): from 45 s (144 k-points, 7 steps) to 2.1 min (168 k-points, 10 steps) on 16 vCPUs (Intel Xeon), summing to 6.8 min.", "r²SCAN single point with band energies, 2 runs (20 atoms, 320 k-points, spin-polarised): 1.9 min (bands at 131 k-points) and 4.4 min (bands at 130 k-points) on 16 vCPUs (Intel Xeon).", "r²SCAN single point with density of states (20 atoms, 72 k-points, 576-point k-mesh for the density of states, spin-polarised): 69 s on 16 vCPUs (Intel Xeon).", "r²SCAN+SOC single point with density of states (20 atoms, 72 k-points, 576-point k-mesh for the density of states): 5.7 min on 16 vCPUs (Intel Xeon).", "Together these used 19 vCPU-hours."]}}